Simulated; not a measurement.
{"formula": "Sr2Nb2O7", "space_group": "Cmc2_1", "property": "relaxed structure and ground state", "method": {"name": "r²SCAN+rVV10", "program": "dft", "in_general": "The crystal is relaxed with density functional theory in a plane-wave PAW code, using r²SCAN+rVV10, with spin. That is r²SCAN, a meta-GGA functional, with the nonlocal rVV10 term for dispersion forces. DFT starts from a learned potential's guess (PET-MAD or PET-OMat) where that lies near the starting structure, and from the starting structure too where the guess goes far. A few collinear magnetic orders are tried wherever a moment survives, and the relaxation keeps the starting symmetry unless such an order lowers it. All this is at 0 K, for perfectly ordered crystals, without zero-point energy, spin–orbit coupling or a Hubbard U."}, "structure": {"cell": {"a": 3.958, "b": 26.638, "c": 5.711}, "sites": [["Sr", "4a", 0, 0.0517, 0], ["Sr", "4a", 0, 0.2063, 0.4302], ["Nb", "4a", 0, 0.3375, 0.4654], ["Nb", "4a", 0, 0.4416, 0.9979], ["O", "4a", 0, 0.0488, 0.5231], ["O", "4a", 0, 0.1512, 0.0011], ["O", "4a", 0, 0.2843, 0.6768], ["O", "4a", 0, 0.2999, 0.2004], ["O", "4a", 0, 0.3882, 0.7958], ["O", "4a", 0, 0.4075, 0.303], ["O", "4a", 0, 0.4919, 0.7462]], "relaxed_in": "r²SCAN+rVV10", "starting_structure": "a measured one from the Crystallography Open Database", "before_relaxation": {"space_group": "Cmc2_1", "cell": {"a": 3.933, "b": 26.726, "c": 5.683}, "sites": [["Sr", "4a", 0, 0.0516, 0], ["Sr", "4a", 0, 0.2059, 0.437], ["Nb", "4a", 0, 0.3381, 0.4685], ["Nb", "4a", 0, 0.4423, 0.9971], ["O", "4a", 0, 0.05, 0.5283], ["O", "4a", 0, 0.15, 0.0103], ["O", "4a", 0, 0.287, 0.6873], ["O", "4a", 0, 0.299, 0.2033], ["O", "4a", 0, 0.387, 0.8023], ["O", "4a", 0, 0.408, 0.2983], ["O", "4a", 0, 0.493, 0.7493]]}}, "values": {"volume_Å3_per_atom": 13.69, "density_g_per_cm3": 5.22, "formation_energy_eV_per_atom": -3.252, "cohesive_energy_eV_per_atom": 6.65, "band_gap_eV": 3.21, "least_direct_gap_eV": 3.4, "magnetic_order": "none"}, "measured": ["Measured at an unlisted temperature: a = 3.933 Å, b = 26.726 Å and c = 5.683 Å (Ishizawa et al., Acta Crystallographica B 31, 1912, 1975; COD 2106522). The relaxed volume is 0.8% larger. In the measured cell, the relaxed fractional coordinates put every atom within 0.09 Å of its measured place."], "notes_on_the_results": {"notes": ["Relaxed Sr₂Nb₂O₇: space group Cmc2_1, 22 atoms in the primitive cell, 13.69 Å³ per atom, 5.22 g/cm³", "Neighbours: Sr1 has 12 O at 2.52 to 3.06 Å [SrO₁₂ cuboctahedron]. Sr2 has 9 O (5 at 2.46 to 2.52, 2 at 2.82 to 2.86 and 2 at 3.29 Å) [1 more O at 3.58 Å]. Nb1 has 6 O at 1.82 to 2.32 Å [NbO₆ octahedron, uneven bonds, angles 80 to 100°]. Nb2 has 6 O (5 at 1.83 to 2.00 and 1 at 2.27 Å) [NbO₆ octahedron, uneven bonds, angles 79 to 101°]. O1 has 2 Nb at 2.00 Å (163° apart) and 3 Sr (1 at 2.68, 1 at 2.72 and 1 at 2.99 Å). O2 has 2 Nb at 2.01 Å (159° apart) and 2 Sr at 2.65 and 2.86 Å. O3 has 1 Nb at 1.86 Å and 3 Sr (2 at 2.46 and 1 at 2.51 Å). O4 has 1 Nb at 1.82 Å and 3 Sr (2 at 2.52 and 1 at 2.82 Å). O5 has 2 Nb at 1.83 and 2.32 Å (165° apart) and 4 Sr (2 at 3.06 and 2 at 3.29 Å). O6 has 2 Nb at 1.97 and 2.08 Å (144° apart) and 2 Sr at 2.52 Å. O7 has 2 Nb at 1.97 and 2.27 Å (172° apart) and 4 Sr (2 at 2.69 and 2 at 2.92 Å). The shortest Sr–Nb distance is 3.47 Å, Nb–Nb 3.85 Å and Sr–Sr 3.96 Å.", "Formation energy: −3.252 eV per atom, from fcc Sr (space group Fm-3m, ferromagnetic in r²SCAN+rVV10, unlike the real metal; the moments lower it by about 8 meV per atom), bcc Nb (space group Im-3m) and O₂ molecules.", "Magnetism: no moments survive from a start with parallel spins.", "Band gap (r²SCAN+rVV10): 3.21 eV, indirect, from the zone-boundary point k = (0.5, 0.5, 0) to Γ. The least direct gap is 3.40 eV, at Γ. Here k is in the reciprocal axes of the conventional cell."]}, "run_times": {"this_calculation": ["r²SCAN+rVV10 single point, 2 runs (22 atoms): 45 s (160 k-points) and 59 s (40 k-points, spin-polarised) on 4 vCPUs (Intel Xeon).", "r²SCAN+rVV10 relaxation (22 atoms, 40 k-points, 9 steps): 31 s on 4 vCPUs (Intel Xeon 6975P-C).", "r²SCAN+rVV10 single point with band energies, 2 runs (22 atoms, 40 k-points): 22 s (bands at 10 k-points) and 29 s (bands at 62 k-points) on 4 vCPUs.", "Together these used 12 vCPU-minutes."]}}